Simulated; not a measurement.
{"series": "decomposition of an adsorbed fragment, as the site changes (reaction: GaCl₂* → GaCl* + Cl*; crystal: Ge; face: (001)-2×1; cover of the other sites: none; other atom's group: Cl)", "what_changes": "the site", "about": "These values are gathered from the members' own records, and the series may have further members that aren't given here. A pair of members is compared in the methods that have both. The methods disagree on it if two put it in opposite orders, each by more than any stated margin, and it's otherwise too close to tell if one is within that margin. Signs are counted likewise. A percentage is null where the mean size is within the margin. Agreement between methods doesn't show that they're right.", "quantities": [{"quantity": "the reaction energy, in eV", "methods_and_checks": ["Plane-wave PAW DFT on slabs in the DFT code, with no zero-point terms. A learned potential proposed the structures, r²SCAN+rVV10 converged them, and any other method is a single point on those. This sort of step missed our check against measurements. Against a barrier that we estimated from the measured lifetime of SiH₃ on Si(001) and an assumed prefactor, with zero-point terms added and the lowest of our mechanisms, r²SCAN+rVV10 was 0.34 eV too low (36% of its size). On the same structures the error was 0.34 eV (37%) in HSE06-D3(BJ), 0.53 eV (56%) in rev-vdW-DF2, 0.40 eV (43%) in RPBE. RPBE has no dispersion term, so can put a state that dispersion binds, as it does a large adsorbed molecule, far too high. The methods' agreement is therefore also counted without it."], "members": [{"member": "at neighbouring atoms of two dimers in one row (Ge–GaCl₂ and Ge–Cl)", "note": "Its own record lists a doubt.", "r²SCAN+rVV10": -0.12, "HSE06-D3(BJ)": -0.07, "rev-vdW-DF2": -0.08, "RPBE": -0.08}, {"member": "at the two atoms of one dimer (Ge–GaCl₂ and Ge–Cl)", "note": "Its own record lists a doubt.", "r²SCAN+rVV10": -0.28, "HSE06-D3(BJ)": -0.24, "rev-vdW-DF2": -0.15, "RPBE": -0.17}], "agreement": {"margin": 0.03, "all methods but RPBE": {"on_each_member's_sign": {"agree": 2, "disagree": 0}, "on_each_pair's_order": {"agree": 1, "disagree": 0}}, "all methods": {"on_each_member's_sign": {"agree": 2, "disagree": 0}, "on_each_pair's_order": {"agree": 1, "disagree": 0}}, "HSE06-D3(BJ) against r²SCAN+rVV10": {"on_each_member's_sign": {"agree": 2, "disagree": 0}, "on_each_pair's_order": {"agree": 1, "disagree": 0}, "mean_difference": 0.045, "mean_absolute_difference_as_percent_of_the_mean_size": 22.5, "mean_absolute_difference_in_changes_between_members_as_percent_of_their_mean_size": 6.2}, "rev-vdW-DF2 against r²SCAN+rVV10": {"on_each_member's_sign": {"agree": 2, "disagree": 0}, "on_each_pair's_order": {"agree": 1, "disagree": 0}, "mean_difference": 0.085, "mean_absolute_difference_as_percent_of_the_mean_size": 42.5, "mean_absolute_difference_in_changes_between_members_as_percent_of_their_mean_size": 56.3}, "RPBE against r²SCAN+rVV10": {"on_each_member's_sign": {"agree": 2, "disagree": 0}, "on_each_pair's_order": {"agree": 1, "disagree": 0}, "mean_difference": 0.075, "mean_absolute_difference_as_percent_of_the_mean_size": 37.5, "mean_absolute_difference_in_changes_between_members_as_percent_of_their_mean_size": 43.8}}}]}